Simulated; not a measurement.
{"title": "Ligand swap with a co-reactant, on α-cristobalite SiO₂(101) with 4.9 single silanols per nm²: first GeCl₄ binds at O–H and loses Cl as HCl; and in this step Sb(SiMe₃)₃ binds to the grafted group, whose Cl leaves with one SiMe₃", "sort": "ligand swap with a co-reactant", "process": "Steps of this sort occur in a co-reactant's half-cycle of atomic layer deposition. These molecules and this surface are one of many combinations that were calculated for comparison, and need not be a working process.", "equation": "O–GeCl₃* + Sb(SiMe₃)₃ → O–GeCl₂(Sb(SiMe₃)₂)* + SiMe₃Cl", "notation": "A star marks what is bound to the surface. The atoms before a grafted atom count the surface's hydrogens that its ligands have taken, and it may be bonded to more. SiMe₃ is trimethylsilyl.", "surface": "α-cristobalite SiO₂(101) with 4.9 single silanols per nm², carrying the product of O–H* + GeCl₄ → O–GeCl₃* + HCl. Its Ge atom is bonded to one O of the face's own", "molecules": ["GeCl₄, germanium tetrachloride", "Sb(SiMe₃)₃, tris(trimethylsilyl)antimony"], "series": [{"series": "on α-cristobalite SiO₂(101) with 4.9 single silanols per nm²: first GeL₄ binds at O–H and loses L as HL; and in this step Sb(SiMe₃)₃ binds to the grafted group, whose L leaves with one SiMe₃", "what_changes": "the ligand L", "here": "Cl"}, {"series": "on α-cristobalite SiO₂(101) with 4.9 single silanols per nm²: first GeCl₄ binds at O–H and loses Cl as HCl; and in this step a molecule binds to the grafted group, whose Cl leaves with one SiMe₃", "what_changes": "the molecule", "here": "Sb(SiMe₃)₃"}], "method": {"slab": "The slab was cut from the bulk crystal, with two sheets of tetrahedra. Its lowest layers are held at the bulk's places, and their cut bonds are capped with H. Its top was annealed with the learned potential PET-MAD-S 1.6, and r²SCAN+rVV10 then chose among several forms. The cell has r²SCAN+rVV10's own lattice constants. For this record DFT relaxed all but the 40 held atoms of the slab's 115 (GeSi₃₂H₁₅O₆₄Cl₃), in a periodic cell of 12.86 by 12.86 Å at 99° (1.63 nm²) that is 30 Å high.", "dft": "Plane-wave PAW DFT in our DFT code, with a cutoff of 540 eV (around which the plane waves fade out), the Γ point alone, Gaussian smearing of 0.01 eV and a dipole correction. Each gas is one molecule in a box, at the same cutoff. Structures were converged on r²SCAN+rVV10's own forces, to 0.03 eV/Å unless a doubt says otherwise, by our optimiser, in which a learned potential only chooses the next point. Each energy is then a single point with a search for lower electronic states, magnetic ones included. The values in HSE06-D3(BJ), rev-vdW-DF2, RPBE and ωB97M-V are such single points on r²SCAN+rVV10's structures, and not those methods' own minima or saddles. RPBE has no dispersion term, so can put a state that dispersion binds, as it does a large adsorbed molecule, far too high.", "search": "Paths were searched with the potential PET-MAD (PET-MAD-S 1.6, learned from r²SCAN without spin), with D3(BJ) added. From 3 choices of reacting atoms it relaxed 224 poses with the bonds half made, tried to climb from 32 of them to saddles, and drove the bonds from 20 other starts, and found 14 paths, repeats included. A second learned potential made 192 further searches for saddles and relaxed 200 poses of the adsorbed gas. 6 of the lowest paths were then tried in DFT. The record gives one that runs downhill from the gas if there is one, and otherwise the lowest, preferring those without side reactions. Each saddle has a negative curvature in DFT, and was followed down on both sides. A lower path, or another reaction altogether, may exist. Any barrier between the gas and the path's start wasn't searched for in DFT.", "zero_point_terms": "They are harmonic, from the vibrations of 13 atoms at and around the reacting bonds, with all the others held. Each is for r²SCAN+rVV10's own states, and needn't suit a method whose value is between others. None is given for a value whose free molecule isn't wholly among those atoms.", "warnings": "The optimiser's points go through the program's interface for dynamics, which can warn of a trajectory's energy whenever the search jumps to an unrelated structure. A real change of electronic state at a given structure shows against its single point, and is then listed as a doubt."}, "known_errors": ["This sort of step hasn't been checked against measurements. Where 17 of our saddles' energies from the gas were set against experiments, mostly for small molecules on silicon and metals, r²SCAN+rVV10 was off by 0.38 eV on average (70% of their mean size), and too low in 16. On the same structures the error was 0.30 eV (55%) in rev-vdW-DF2, 0.28 eV (51%) in RPBE.", "In 97 random steps of this kind, searched with one potential, a second search with twice the tries found a path more than 0.1 eV lower, or one with no barrier, in 16, where barriers averaged 0.9 eV. Three slower ones hadn't ended, and neither search can find a mechanism that wasn't among its routes.", "On our structures, mostly of non-metals, VASP's single points repeated 133 of r²SCAN+rVV10's barriers to 0.008 eV on average (1% of their mean size), and 159 reaction energies to 0.012 eV (1%). A finer k-mesh moved such values by under 0.01 eV on average (under 1%), and by 0.17 eV at most.", "Energies are electronic ones, extrapolated to no smearing, with no zero-point, thermal or entropy terms and no spin–orbit coupling. They hold for this slab and coverage, and the slab's size wasn't varied for this case."], "reacting_bonds": {"site_and_mechanism": "through a ring of four atoms", "bonds_to_form": ["Ge112–Sb116", "Si118–Cl113"], "bonds_to_break": ["Sb116–Si118"], "bonds_free_to_break_or_stay": ["Ge112–Cl113"]}, "outcome": "Two saddles were found on the path. The path's largest rise is from the path's end to the products apart.", "values": [{"quantity": "barrier", "definition": "The energy of saddle 2 less that of intermediate 1. It's the path's largest rise from a minimum to a later saddle. In RPBE, another of the path's saddles or minima gives a larger value, which is the one given.", "eV": {"r²SCAN+rVV10": 0.54, "HSE06-D3(BJ)": 0.54, "rev-vdW-DF2": 0.46, "RPBE": 0.91, "ωB97M-V": 0.48}, "agreement": "The slab's 4 methods with dispersion span 0.08 eV, or 15% of r²SCAN+rVV10's value.", "zero_point_term_to_add_eV": {"r²SCAN+rVV10": -0.01}}, {"quantity": "saddle's energy from the gas", "definition": "The energy of saddle 1 less that of the reactants apart. It's negative where the saddle lies below the gas's level.", "eV": {"r²SCAN+rVV10": -0.35, "HSE06-D3(BJ)": -0.5, "rev-vdW-DF2": -0.29, "RPBE": 1.13, "ωB97M-V": -0.38}, "agreement": "The slab's 4 methods with dispersion agree on the sign, and span 0.21 eV, or 60% of r²SCAN+rVV10's value. RPBE, without dispersion, has the opposite sign to r²SCAN+rVV10."}, {"quantity": "reverse barrier", "definition": "The energy of saddle 1 less that of the path's end. It's the largest such rise on the way back from the path's end.", "eV": {"r²SCAN+rVV10": 1.63, "HSE06-D3(BJ)": 1.64, "rev-vdW-DF2": 1.66, "RPBE": 1.75, "ωB97M-V": 1.7}, "agreement": "The slab's 4 methods with dispersion span 0.07 eV, or 4% of r²SCAN+rVV10's value.", "zero_point_term_to_add_eV": {"r²SCAN+rVV10": -0.01}}, {"quantity": "largest rise", "definition": "Each method's own largest rise from one state to a later one, between the reactants and the products, among the states that it calculated. In r²SCAN+rVV10 it's from the path's end to the products apart.", "eV": {"r²SCAN+rVV10": 0.63, "HSE06-D3(BJ)": 0.75, "rev-vdW-DF2": 0.6, "RPBE": 1.13, "ωB97M-V": 0.7}, "agreement": "The slab's 4 methods with dispersion span 0.15 eV, or 24% of r²SCAN+rVV10's value."}, {"quantity": "adsorption energy", "definition": "The energy of intermediate 1 less that of the reactants apart. It's negative where the gas binds. In that state Ge112–Sb116 formed already, though none of the step's bonds has parted. But that state lies past the path's highest saddle, so it isn't the one in which the gas first binds. Only places near the reacting sites were searched.", "eV": {"r²SCAN+rVV10": -1.0, "HSE06-D3(BJ)": -1.12, "rev-vdW-DF2": -0.93, "RPBE": 0.64, "ωB97M-V": -0.93}, "agreement": "The slab's 4 methods with dispersion agree on the sign, and span 0.19 eV, or 19% of r²SCAN+rVV10's value. RPBE, without dispersion, has the opposite sign to r²SCAN+rVV10."}, {"quantity": "reaction energy", "definition": "The energy of the products apart less that of the reactants apart. It's negative where the step releases energy. The surface after was relaxed from this path's end, and may not be in its lowest form.", "eV": {"r²SCAN+rVV10": -1.36, "HSE06-D3(BJ)": -1.39, "rev-vdW-DF2": -1.35, "RPBE": -0.84, "ωB97M-V": -1.38}, "agreement": "The slab's 4 methods with dispersion agree on the sign, and span 0.04 eV, or 3% of r²SCAN+rVV10's value. RPBE, without dispersion, has the same sign as r²SCAN+rVV10."}, {"quantity": "reaction energy to the lowest product found", "definition": "The same equation's energy, to the lowest product of a separate search over sites and conformers, which a learned potential proposed and DFT relaxed. No path to that product was calculated. This case's series take this value. Its route or site, before it relaxed: through a ring of four atoms. In it Ge112 is bonded to O98, Cl113, Cl115 and Sb116; Sb116 is bonded to Ge112, Si144 and Si131.", "eV": {"r²SCAN+rVV10": -1.61, "HSE06-D3(BJ)": -1.73, "rev-vdW-DF2": -1.64, "RPBE": -0.99, "ωB97M-V": -1.67}, "agreement": "The slab's 4 methods with dispersion agree on the sign, and span 0.12 eV, or 7% of r²SCAN+rVV10's value. RPBE, without dispersion, has the same sign as r²SCAN+rVV10."}, {"quantity": "reaction energy before anything leaves", "definition": "The energy of the path's end less that of the reactants apart.", "eV": {"r²SCAN+rVV10": -1.99, "HSE06-D3(BJ)": -2.14, "rev-vdW-DF2": -1.95, "RPBE": -0.62, "ωB97M-V": -2.08}, "agreement": "The slab's 4 methods with dispersion agree on the sign, and span 0.19 eV, or 10% of r²SCAN+rVV10's value. RPBE, without dispersion, has the same sign as r²SCAN+rVV10."}, {"quantity": "desorption energy of what leaves", "definition": "The energy of the products apart less that of the path's end. It includes the surface's relaxation afterwards, and no barrier to it was searched for.", "eV": {"r²SCAN+rVV10": 0.63, "HSE06-D3(BJ)": 0.75, "rev-vdW-DF2": 0.6, "RPBE": -0.22, "ωB97M-V": 0.7}, "agreement": "The slab's 4 methods with dispersion agree on the sign, and span 0.15 eV, or 24% of r²SCAN+rVV10's value. RPBE, without dispersion, has the opposite sign to r²SCAN+rVV10."}], "rate_constants": {"about": "log₁₀ of rates in s⁻¹ over one saddle at one site, by harmonic transition-state theory. Each takes its method's energies, and r²SCAN+rVV10's quantum vibrations of the atoms that the zero-point terms cover, with those under 50 cm⁻¹ raised to that. The spread is that of the methods with dispersion. It isn't the whole error, since tunnelling, other paths, anharmonic motion and the other atoms' entropy are left out. None is given where a barrier is too low for the theory, or from a molecule that the method binds by under 3kT. They haven't been checked against measurements, and aren't rates of growth or etching.", "tables": [{"of": "Backwards from the path's end over saddle 1. The molecule can desorb instead, so this doesn't rank gases by how readily they react.", "rates": [{"celsius": 100, "log10_per_second": {"r²SCAN+rVV10": -9.5, "HSE06-D3(BJ)": -9.6, "rev-vdW-DF2": -9.9, "RPBE": null, "ωB97M-V": -10.5}, "spread_in_decades": 1.0}, {"celsius": 200, "log10_per_second": {"r²SCAN+rVV10": -4.9, "HSE06-D3(BJ)": -4.9, "rev-vdW-DF2": -5.2, "RPBE": null, "ωB97M-V": -5.6}, "spread_in_decades": 0.7}, {"celsius": 300, "log10_per_second": {"r²SCAN+rVV10": -1.9, "HSE06-D3(BJ)": -1.9, "rev-vdW-DF2": -2.1, "RPBE": null, "ωB97M-V": -2.5}, "spread_in_decades": 0.6}, {"celsius": 400, "log10_per_second": {"r²SCAN+rVV10": 0.3, "HSE06-D3(BJ)": 0.2, "rev-vdW-DF2": 0.1, "RPBE": null, "ωB97M-V": -0.2}, "spread_in_decades": 0.5}]}]}, "states": {"about": "All of these are r²SCAN+rVV10's, unless a key names another method. An atom's number is its place in the cell, and a bonded neighbour is any atom within about 1.3 times the sum of the covalent radii, which at a saddle can be a mere contact. Energies count from the surface before the step, with any arriving gas far away. An imaginary wavenumber is from DFT's curvature along a direction that the optimiser's model gave, so its size is a lower limit. Stiff vibrations are the harmonic ones above 1300 cm⁻¹, of the atoms around the reacting bonds alone. A slab's gap and edges are those of the whole thin slab at its k-points, surface states and underside included, so they aren't the material's own. Where a molecule has no bound empty level, its LUMO is a state of its box. The dipole is the whole cell's, and is positive where its positive end is on top.", "in_order": [{"state": "the surface before the step", "is": "a minimum", "lengths_Å": {"Ge112–Cl113": 2.12}, "bonded_neighbours_Å": {"Ge112": "O98 1.74, Cl115 2.11, Cl114 2.11, Cl113 2.12", "Cl113": "Ge112 2.12"}, "bader_charges_e": {"Ge112": 2.14, "Cl113": -0.51}, "gap_eV": {"r²SCAN+rVV10": 5.17, "HSE06-D3(BJ)": 6.45}, "band_edges_from_the_vacuum_eV": {"r²SCAN+rVV10": {"highest_filled": -8.2, "lowest_empty": -3.02}, "HSE06-D3(BJ)": {"highest_filled": -9.1, "lowest_empty": -2.65}}, "dipole_e_Å": -0.07}, {"state": "the arriving gas", "is": "a molecule of Si₃SbC₉H₂₇", "lengths_Å": {"Sb116–Si118": 2.58}, "stiff_vibrations_per_cm": [3081], "bonded_neighbours_Å": {"Sb116": "Si118 2.58, Si144 2.58, Si131 2.58", "Si118": "C119 1.88, C117 1.88, C120 1.88, Sb116 2.58"}, "bader_charges_e": {"Sb116": -0.41, "Si118": 2.31}, "homo_lumo_gap_eV": {"r²SCAN+rVV10": 4.91, "HSE06-D3(BJ)": 4.94}}, {"state": "the adsorbed complex", "is": "a minimum off the path, the lowest that was found with the gas whole, which may lie at another site", "energy_eV": -0.73, "lengths_Å": {"Sb116–Si118": 2.58, "Sb116–H111": 2.57, "Sb116–O108": 3.44}, "stiff_vibrations_per_cm": [3083], "bonded_neighbours_Å": {"O108": "H111 0.97, Si84 1.62", "H111": "O108 0.97", "Sb116": "Si144 2.57, Si131 2.58, Si118 2.58", "Si118": "C117 1.88, C120 1.88, C119 1.88, Sb116 2.58"}, "bader_charges_e": {"O108": -1.48, "H111": 0.6, "Sb116": -0.48, "Si118": 2.32, "sum over the atoms from the gas": 0.08}, "gap_eV": {"r²SCAN+rVV10": 2.67, "HSE06-D3(BJ)": 3.39}, "dipole_e_Å": 0.52}, {"state": "the path's start", "is": "a minimum", "energy_eV": -0.7, "lengths_Å": {"Ge112–Sb116": 4.81, "Si118–Cl113": 4.53, "Sb116–Si118": 2.58, "Ge112–Cl113": 2.11}}, {"state": "saddle 1", "is": "a saddle", "energy_eV": -0.35, "lengths_Å": {"Ge112–Sb116": 3.48, "Si118–Cl113": 4.57, "Sb116–Si118": 2.59, "Ge112–Cl113": 2.19}, "angles_deg": {"Si118–Sb116–Ge112": 128, "Cl113–Ge112–Sb116": 73, "Sb116–Si118–Cl113": 51, "Ge112–Cl113–Si118": 103}, "imaginary_wavenumber_per_cm": 53, "stiff_vibrations_per_cm": [3058], "bonded_neighbours_Å": {"Ge112": "O98 1.75, Cl114 2.15, Cl115 2.16, Cl113 2.19", "Cl113": "Ge112 2.19", "Sb116": "Si118 2.59, Si144 2.60, Si131 2.60", "Si118": "C120 1.87, C119 1.88, C117 1.88, Sb116 2.59"}, "bader_charges_e": {"Ge112": 2.03, "Cl113": -0.54, "Sb116": -0.43, "Si118": 2.34}, "gap_eV": {"r²SCAN+rVV10": 1.77, "HSE06-D3(BJ)": 2.41}, "dipole_e_Å": 0.58}, {"state": "intermediate 1", "is": "a minimum", "energy_eV": -1.0, "lengths_Å": {"Ge112–Sb116": 2.66, "Si118–Cl113": 3.95, "Sb116–Si118": 2.63, "Ge112–Cl113": 2.47}, "stiff_vibrations_per_cm": [3092], "bonded_neighbours_Å": {"Ge112": "O98 1.76, Cl115 2.18, Cl114 2.26, Cl113 2.47, Sb116 2.66", "Cl113": "Ge112 2.47", "Sb116": "Si144 2.60, Si118 2.63, Si131 2.64, Ge112 2.66", "Si118": "C120 1.86, C119 1.86, C117 1.88, Sb116 2.63"}, "bader_charges_e": {"Ge112": 1.7, "Cl113": -0.66, "Sb116": -0.37, "Si118": 2.48}, "gap_eV": {"r²SCAN+rVV10": 3.4, "HSE06-D3(BJ)": 4.09}, "dipole_e_Å": 1.31}, {"state": "saddle 2", "is": "a saddle", "energy_eV": -0.46, "lengths_Å": {"Ge112–Sb116": 2.6, "Si118–Cl113": 2.56, "Sb116–Si118": 2.85, "Ge112–Cl113": 3.41}, "angles_deg": {"Si118–Sb116–Ge112": 118, "Cl113–Ge112–Sb116": 65, "Sb116–Si118–Cl113": 75, "Ge112–Cl113–Si118": 102}, "imaginary_wavenumber_per_cm": 85, "stiff_vibrations_per_cm": [3125], "bonded_neighbours_Å": {"Ge112": "O98 1.75, Cl115 2.17, Cl114 2.17, Sb116 2.60", "Cl113": "Si118 2.56", "Sb116": "Ge112 2.60, Si144 2.61, Si131 2.65, Si118 2.85", "Si118": "C119 1.86, C120 1.87, C117 1.90, Cl113 2.56, Sb116 2.85"}, "bader_charges_e": {"Ge112": 1.55, "Cl113": -0.74, "Sb116": -0.23, "Si118": 2.61}, "gap_eV": {"r²SCAN+rVV10": 3.38, "HSE06-D3(BJ)": 4.04}, "dipole_e_Å": 1.19}, {"state": "the path's end", "is": "a minimum", "energy_eV": -1.99, "lengths_Å": {"Ge112–Sb116": 2.6, "Si118–Cl113": 2.12, "Sb116–Si118": 5.08, "Ge112–Cl113": 3.81}, "stiff_vibrations_per_cm": [3085], "bonded_neighbours_Å": {"Ge112": "O98 1.77, Cl114 2.16, Cl115 2.19, Sb116 2.60", "Cl113": "Si118 2.12", "Sb116": "Ge112 2.60, Si144 2.61, Si131 2.62", "Si118": "C119 1.84, C117 1.85, C120 1.86, Cl113 2.12"}, "bader_charges_e": {"Ge112": 1.48, "Cl113": -0.8, "Sb116": -0.18, "Si118": 2.94}, "gap_eV": {"r²SCAN+rVV10": 3.49, "HSE06-D3(BJ)": 4.13}, "dipole_e_Å": 0.86}, {"state": "the surface after the step", "is": "a minimum", "lengths_Å": {"Ge112–Sb116": 2.59}, "bonded_neighbours_Å": {"Ge112": "O98 1.77, Cl114 2.16, Cl115 2.21, Sb116 2.59", "Sb116": "Ge112 2.59, Si144 2.62, Si131 2.63"}, "bader_charges_e": {"Ge112": 1.46, "Sb116": -0.21}, "gap_eV": {"r²SCAN+rVV10": 3.51, "HSE06-D3(BJ)": 4.15}, "band_edges_from_the_vacuum_eV": {"r²SCAN+rVV10": {"highest_filled": -5.81, "lowest_empty": -2.3}, "HSE06-D3(BJ)": {"highest_filled": -6.17, "lowest_empty": -2.02}}, "dipole_e_Å": 0.69}, {"state": "the leaving gas", "is": "a molecule of SiC₃H₉Cl", "lengths_Å": {"Si118–Cl113": 2.08}, "stiff_vibrations_per_cm": [3088], "bonded_neighbours_Å": {"Cl113": "Si118 2.08", "Si118": "C117 1.86, C119 1.86, C120 1.86, Cl113 2.08"}, "bader_charges_e": {"Cl113": -0.81, "Si118": 2.96}, "homo_lumo_gap_eV": {"r²SCAN+rVV10": 7.09, "HSE06-D3(BJ)": 7.35}}]}, "structures": {"about": "Positions in Å of the reacting groups and the atoms that hold them, with the vacuum along +z. The slab is periodic in its plane, so two bonded atoms may be printed a cell apart. The minima and saddles are r²SCAN+rVV10's.", "the path's start": "O98 1.33 11.14 13.84; Ge112 1.22 10.34 15.38; Cl113 1.63 11.82 16.83; Cl114 -0.71 9.51 15.62; Cl115 2.66 8.79 15.57; Sb116 -2.32 13.08 17.15; C117 -1.64 15.72 19.77; Si118 -1.13 15.20 18.04; C119 -1.54 16.55 16.79; C120 0.72 14.96 18.03; H121 -2.72 15.83 19.89; H122 -1.17 16.67 20.02; H123 -1.30 14.98 20.51; H124 -1.22 16.19 15.81; H125 -0.99 17.47 17.02; H126 -2.60 16.77 16.76; H127 1.10 14.78 17.03; H128 1.03 14.13 18.68; H129 1.20 15.87 18.41; C130 -5.01 14.85 15.55; Si131 -4.75 13.97 17.18; C132 -5.17 15.14 18.58; C133 -5.90 12.49 17.22; H134 -6.01 15.30 15.51; H135 -4.28 15.64 15.37; H136 -4.93 14.14 14.73; H137 -5.00 14.70 19.57; H138 -4.59 16.06 18.52; H139 -6.23 15.41 18.51; H140 -6.94 12.84 17.14; H141 -5.69 11.81 16.39; H142 -5.83 11.91 18.15; C143 -3.08 9.94 18.77; Si144 -2.41 11.61 19.26; C145 -0.67 11.43 19.94; C146 -3.50 12.35 20.59; H147 -2.43 9.44 18.05; H148 -3.16 9.30 19.66; H149 -4.07 10.02 18.33; H150 -0.68 10.79 20.82; H151 0.00 10.99 19.20; H152 -0.25 12.39 20.24; H153 -3.46 11.72 21.49; H154 -4.55 12.40 20.27; H155 -3.19 13.36 20.88", "saddle 1": "O98 1.33 11.25 13.80; Ge112 1.29 10.52 15.39; Cl113 2.43 12.00 16.52; Cl114 -0.51 9.36 15.52; Cl115 2.72 8.91 15.54; Sb116 -1.04 12.55 16.99; C117 -1.58 15.35 19.40; Si118 -0.79 15.01 17.74; C119 -1.55 16.15 16.45; C120 1.04 15.40 17.81; H121 -2.65 15.12 19.40; H122 -1.47 16.42 19.64; H123 -1.11 14.78 20.20; H124 -0.93 16.12 15.55; H125 -1.56 17.17 16.83; H126 -2.57 15.85 16.19; H127 1.49 15.33 16.82; H128 1.59 14.74 18.48; H129 1.18 16.43 18.17; C130 -4.30 12.31 15.31; Si131 -3.59 12.01 17.00; C132 -4.50 13.07 18.25; C133 -3.76 10.19 17.42; H134 -5.33 11.93 15.28; H135 -4.31 13.36 15.05; H136 -3.74 11.78 14.54; H137 -4.13 12.96 19.26; H138 -4.45 14.13 17.97; H139 -5.56 12.79 18.25; H140 -4.83 9.95 17.49; H141 -3.34 9.57 16.62; H142 -3.30 9.91 18.36; C143 -0.03 9.70 19.07; Si144 -0.45 11.51 19.30; C145 1.04 12.36 20.05; C146 -1.86 11.64 20.53; H147 0.87 9.56 18.47; H148 0.15 9.25 20.05; H149 -0.83 9.14 18.59; H150 1.31 11.83 20.97; H151 1.90 12.34 19.39; H152 0.84 13.40 20.32; H153 -1.54 11.20 21.48; H154 -2.76 11.11 20.21; H155 -2.14 12.68 20.73", "saddle 2": "O98 1.18 11.19 13.86; Ge112 0.91 10.43 15.42; Cl113 2.82 13.16 16.15; Cl114 -0.54 8.86 15.09; Cl115 2.74 9.37 15.89; Sb116 0.03 11.90 17.37; C117 -0.21 14.81 18.82; Si118 1.40 14.34 17.92; C119 1.77 15.92 17.01; C120 2.60 13.93 19.29; H121 -1.00 15.06 18.11; H122 -0.01 15.70 19.43; H123 -0.59 14.03 19.49; H124 2.78 15.95 16.60; H125 1.64 16.74 17.72; H126 1.08 16.09 16.19; H127 3.52 13.46 18.95; H128 2.13 13.30 20.05; H129 2.85 14.88 19.77; C130 -3.21 11.88 15.64; Si131 -2.58 11.48 17.33; C132 -3.23 12.66 18.63; C133 -3.00 9.72 17.81; H134 -4.29 11.71 15.62; H135 -3.03 12.92 15.36; H136 -2.77 11.24 14.88; H137 -2.81 12.48 19.62; H138 -3.05 13.70 18.36; H139 -4.32 12.51 18.70; H140 -4.09 9.64 17.78; H141 -2.59 9.00 17.10; H142 -2.67 9.47 18.82; C143 0.37 8.46 18.72; Si144 0.80 10.21 19.21; C145 2.64 10.35 19.50; C146 -0.15 10.73 20.74; H147 0.98 8.12 17.88; H148 0.59 7.81 19.57; H149 -0.67 8.33 18.45; H150 2.97 9.44 20.01; H151 3.19 10.43 18.56; H152 2.89 11.21 20.12; H153 0.16 10.11 21.59; H154 -1.23 10.60 20.61; H155 0.03 11.77 21.01", "the path's end": "O98 1.09 11.19 13.87; Ge112 0.63 10.55 15.46; Cl113 3.17 13.31 16.10; Cl114 -0.53 8.76 15.09; Cl115 2.55 9.79 16.18; Sb116 -0.50 12.35 16.97; C117 2.18 15.87 17.66; Si118 3.76 15.13 17.03; C119 4.58 16.14 15.73; C120 4.91 14.63 18.40; H121 1.49 16.06 16.83; H122 2.38 16.82 18.16; H123 1.68 15.21 18.37; H124 5.43 15.62 15.29; H125 4.95 17.08 16.14; H126 3.88 16.38 14.92; H127 5.81 14.17 17.99; H128 4.44 13.91 19.08; H129 5.22 15.50 18.98; C130 -3.80 11.93 15.37; Si131 -3.00 11.56 17.01; C132 -3.74 12.73 18.29; C133 -3.28 9.79 17.53; H134 -4.84 11.59 15.38; H135 -3.79 13.00 15.16; H136 -3.30 11.41 14.55; H137 -3.30 12.62 19.28; H138 -3.62 13.77 17.98; H139 -4.81 12.52 18.37; H140 -4.35 9.59 17.51; H141 -2.80 9.09 16.85; H142 -2.92 9.60 18.54; C143 0.25 9.25 19.01; Si144 0.27 11.11 19.13; C145 2.01 11.72 19.50; C146 -0.87 11.66 20.51; H147 1.00 8.87 18.32; H148 0.47 8.83 20.00; H149 -0.73 8.87 18.70; H150 2.39 11.25 20.40; H151 2.69 11.50 18.68; H152 2.01 12.81 19.65; H153 -0.45 11.32 21.47; H154 -1.86 11.21 20.41; H155 -0.99 12.74 20.56"}, "run_times": ["search for the lowest product with the learned potential PET-MAD and D3(BJ), 2 runs (117 to 155 atoms): 488 to 694 s each on 16 vCPUs (AMD EPYC, Intel Xeon).", "first guesses at the step's saddles with the learned potential PET-MAD and D3(BJ), 2 runs (117 to 155 atoms): 336 to 976 s each on 16 vCPUs (AMD EPYC).", "relaxations with a learned potential, and not DFT, 3 runs (115 to 155 atoms): 14 to 45 s each on one shared H100.", "checks of the proposed structures with the learned potential PET-MAD and D3(BJ), 3 runs (117 to 155 atoms): 37 to 2,561 s each on 8 vCPUs (AMD EPYC, Intel Xeon).", "r²SCAN+rVV10 relaxation in our DFT code, with the learned potential PET-MAD choosing the steps, 15 runs (112 to 155 atoms): 25 to 414 s each on 16 vCPUs (AMD EPYC, Intel Xeon).", "r²SCAN+rVV10 single point in our DFT code, with a search for lower electronic states, 20 runs (112 to 155 atoms): 40 to 208 s each on 16 vCPUs (AMD EPYC, AMD EPYC 9755, Intel Xeon, Intel Xeon 6975P-C).", "r²SCAN+rVV10 relaxation of a molecule in our DFT code, with the learned potential PET-MAD choosing the steps, 2 runs (5 to 14 atoms): 19 to 37 s each on 8 vCPUs (AMD EPYC, Intel Xeon).", "r²SCAN+rVV10 single point of a molecule in our DFT code, with a search for lower electronic states, 2 runs (5 to 14 atoms): 19 to 54 s each on 8 vCPUs (AMD EPYC, AMD EPYC 9755).", "search for the step's paths with the learned potential PET-MAD and D3(BJ) (155 atoms): 15,658 s on 16 vCPUs (Intel Xeon).", "searches for saddles and their ends with a learned potential, and not DFT, 3 runs (155 atoms): 65 to 572 s each on one shared H100.", "turning groups about their bonds, with no energies: 4 s on 4 vCPUs (AMD EPYC).", "r²SCAN+rVV10 relaxation of a molecule in our DFT code, with the learned potential PET-MAD choosing the steps (40 atoms): 32 s on 16 vCPUs (AMD EPYC).", "r²SCAN+rVV10 single point of a molecule in our DFT code, with a search for lower electronic states (40 atoms): 91 s on 16 vCPUs (Intel Xeon).", "r²SCAN+rVV10 search for saddles and their ends in our DFT code, with the learned potential PET-MAD choosing the steps (155 atoms): 2,507 s on 16 vCPUs (AMD EPYC).", "rev-vdW-DF2 single point in our DFT code, with a search for lower electronic states, 2 runs (115 to 141 atoms): 59 to 97 s each on 16 vCPUs (AMD EPYC, Intel Xeon).", "RPBE single point in our DFT code, with a search for lower electronic states, 2 runs (115 to 141 atoms): 30 to 46 s each on 16 vCPUs (AMD EPYC, AMD EPYC 9755).", "HSE06-D3(BJ) single point in our DFT code, with a search for lower electronic states, 2 runs (115 to 141 atoms): 16 s each on one H100.", "ωB97M-V single point in our DFT code, with a search for lower electronic states, 2 runs (115 to 141 atoms): 39 to 47 s each on one H100.", "rev-vdW-DF2 single point of a molecule in our DFT code, with a search for lower electronic states (40 atoms): 25 s on 16 vCPUs (AMD EPYC).", "RPBE single point of a molecule in our DFT code, with a search for lower electronic states (40 atoms): 51 s on 16 vCPUs (Intel Xeon).", "HSE06-D3(BJ) single point of a molecule in our DFT code, with a search for lower electronic states (40 atoms): 102 s on 16 vCPUs (AMD EPYC).", "ωB97M-V single point of a molecule in our DFT code, with a search for lower electronic states (40 atoms): 185 s on 16 vCPUs (AMD EPYC).", "rev-vdW-DF2 single point of a molecule in our DFT code, with a search for lower electronic states (14 atoms): 30 s on 8 vCPUs (AMD EPYC 9755).", "RPBE single point of a molecule in our DFT code, with a search for lower electronic states (14 atoms): 15 s on 8 vCPUs (AMD EPYC).", "HSE06-D3(BJ) single point of a molecule in our DFT code, with a search for lower electronic states (14 atoms): 33 s on 8 vCPUs (AMD EPYC).", "ωB97M-V single point of a molecule in our DFT code, with a search for lower electronic states (14 atoms): 132 s on 8 vCPUs (AMD EPYC 9755).", "rev-vdW-DF2 single points on 6 structures in our DFT code, with a search for lower electronic states (155 atoms): 1,533 s on 16 vCPUs (Intel Xeon).", "RPBE single points on 6 structures in our DFT code, with a search for lower electronic states (155 atoms): 253 s on 16 vCPUs (AMD EPYC).", "HSE06-D3(BJ) single points on 6 structures in our DFT code, with a search for lower electronic states (155 atoms): 104 s on one H100.", "ωB97M-V single points on 6 structures in our DFT code, with a search for lower electronic states (155 atoms): 221 s on one H100.", "r²SCAN+rVV10 force constants by finite differences in our DFT code, 8 runs (40 to 155 atoms): 427 to 1,008 s each on 16 vCPUs (AMD EPYC, AMD EPYC 9755).", "r²SCAN+rVV10 force constants by finite differences in our DFT code (14 atoms): 279 s on 8 vCPUs (Intel Xeon)."]}